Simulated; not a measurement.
{"formula": "EuPdSbO6", "space_group": "P-31c", "property": "effective masses", "method": {"name": "r²SCAN without spin–orbit coupling or phonons, as the bare bands' conductivity masses, averaged over each edge's carriers at 300 K", "program": "The DFT code and BoltzTraP2 26.3.1"}, "notes": ["A carrier's mass is the harmonic mean over directions.", "The distance to the next band is the least at one k-point, among the states within 0.1 eV of the edge.", "The masses are averaged over magnetic domains.", "A density-of-states mass is that of one band with both spins which would hold as many carriers.", "Spin–orbit coupling on its heavy atoms can change the masses markedly.", "The moments are held in their order, which a real crystal may have lost at 300 K. Another order, even of nearly the same energy, can halve or double a heavy mass.", "Coordinates of k are in the reciprocal axes of the conventional cell.", "The remaining notes are on the crystal's structure and ground state.", "r²SCAN puts Eu's filled 4f levels too high, which narrows the gap of a compound of divalent Eu or closes it, and its volume can be 5% too small. It also binds trivalent Eu too weakly, by about 0.6 eV for each Eu atom beyond its usual error, in our test against measurement.", "Beside the open 4f shell of trivalent Ce, Eu or Yb, the gap in r²SCAN usually opens at the 4f levels, and was 4 to 8 times too narrow in our tests on five oxides.", "r²SCAN can choose the wrong magnetic order, or give one to a crystal that really has none."], "caution": "Some of these results are doubtful; see the notes after them.", "values": {"electron_mass_mₑ": 19, "electron_masses_by_direction_mₑ": {"in the ab plane": 21, "along c": 16}, "electron_density_of_states_mass_mₑ": 14, "effective_density_of_conduction_states_at_300_K_per_cm3": 1.3e+21, "conduction_bottom_at": "near k = (0.63, −0.26, 0.27)", "distance_to_the_next_conduction_band_of_its_spin_eV": 0.0, "distance_to_the_conduction_bottom_of_the_other_spin_eV": 1.79, "hole_mass_mₑ": 5.3, "hole_masses_by_direction_mₑ": {"in the ab plane": 4.8, "along c": 6.4}, "hole_density_of_states_mass_mₑ": 4.2, "effective_density_of_valence_states_at_300_K_per_cm3": 2.1e+20, "valence_top_at": "M", "distance_to_the_next_valence_band_of_its_spin_eV": 0.0, "distance_to_the_valence_top_of_the_other_spin_eV": 0.18}, "structure": {"cell": {"a": 5.204, "c": 10.031}, "sites": [["Eu", "2b", 0, 0, 0], ["Pd", "2c", "1/3", "2/3", 0.25], ["Sb", "2d", "2/3", "1/3", 0.25], ["O", "12i", 0.0008, 0.3622, 0.6408]], "relaxed_in": "r²SCAN", "starting_structure": "a guess, made by putting other elements into another crystal's structure, and relaxing or resizing it with learned potentials"}, "ground_state": {"method": "r²SCAN", "program": "dft", "energy_above_hull_meV_per_atom": 0, "magnetic_order": "ferromagnetic", "kind_of_order_is_decided_in_this_method": false}, "notes_on_the_results": {"notes": ["HSE06 puts the conduction bottom near k = (0.4, 0.2, 0), so the electrons' masses may differ from these.", "HSE06 puts the valence top near k = (0.55, −0.09, 0.25), so the holes' masses may differ from these.", "The gap of these bands, 0.32 eV, is well under HSE06's, 2.84, so their edges may be other states than the real ones, or have other shapes.", "A check of the slopes at some points suggests that the interpolation makes the electrons about 8% too heavy.", "The remaining notes are on the crystal's structure and ground state.", "Its Eu has a moment of about 6 μB, which marks it as trivalent, or nearly so. The real trivalent ion has no moment in its ground state, since its orbital moment, which is left out here, cancels its spin. r²SCAN also puts its one empty majority-spin 4f level at or just above the Fermi level, which closes any real gap or makes it far too narrow.", "A distortion to a lower symmetry strains the crystal by up to 0.3% and shifts atoms by up to 0.01 Å, which is averaged out in the structure that is given."], "on_the_method": {"known_error": "We have no test on magnets or on bands as narrow as its electrons' and holes', whose masses depend strongly on the functional, and whose real carriers often hop as small polarons."}}, "run_times": {"this_property": ["r²SCAN single point with band energies, 7 runs (18 atoms, 180 k-points, spin-polarised): from 12 s (bands at 2 k-points) to 69 s (bands at 320 k-points) on 16 vCPUs, summing to 4.4 min.", "BoltzTraP2, band interpolation and Boltzmann transport (18 atoms, 12 bands, 481 irreducible k-points): 31 s on 4 vCPUs (AMD EPYC).", "Together these used 72 vCPU-minutes."]}}